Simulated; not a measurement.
{"formula": "C13H15Fe2O6PS2", "space_group": "P-1", "property": "electric field gradients and quadrupole couplings", "method": {"name": "r²SCAN+rVV10", "program": "dft", "known_error": "In our tests on 74 crystals, 83 quadrupole couplings of various elements lay typically 10% from the measured ones, and within 25% four times in five, though small ones can be far off."}, "notes": ["The gradients are for atoms at rest. Vzz is the tensor's principal value of largest size. A coupling is the size of eQVzz/h, for the isotope's tabulated quadrupole moment Q (Stone, IAEA, INDC(NDS)-0833, 2021). A site's number counts its element's sites in the structure's order.", "Our tests had no ²H. Where water or a CH₃, NH₃ or NH₄ group turns, a measured coupling is an average, and can be far smaller.", "The remaining notes are on the crystal's structure and ground state.", "In a crystal of molecules, the gap in r²SCAN+rVV10 was typically 35 to 45% narrower than by G₀W₀ in our tests."], "caution": "Some of these results are doubtful; see the notes after them.", "structure": {"cell": {"a": 8.819, "b": 10.012, "c": 10.819, "alpha": 105.65, "beta": 93.36, "gamma": 112.4}, "sites": [["Fe", "2i", 0.0621, 0.2574, 0.2816], ["Fe", "2i", 0.299, 0.1829, 0.3236], ["H", "2i", 0.0265, 0.1654, 0.8953], ["H", "2i", 0.0157, 0.6887, 0.1437], ["H", "2i", 0.0452, 0.1869, 0.7382], ["H", "2i", 0.2783, 0.8855, 0.443], ["H", "2i", 0.2787, 0.7402, 0.3057], ["H", "2i", 0.2881, 0.9244, 0.0201], ["H", "2i", 0.3041, 0.7712, 0.0659], ["H", "2i", 0.3031, 0.3048, 0.9731], ["H", "2i", 0.3139, 0.3984, 0.7642], ["H", "2i", 0.3487, 0.524, 0.6729], ["H", "2i", 0.4011, 0.5998, 0.9547], ["H", "2i", 0.4578, 0.9171, 0.3687], ["H", "2i", 0.4708, 0.9562, 0.1239], ["H", "2i", 0.4606, 0.7346, 0.8718], ["H", "2i", 0.4717, 0.6517, 0.3383], ["C", "2i", 0.0117, 0.3036, 0.4384], ["C", "2i", 0.0291, 0.6406, 0.7833], ["C", "2i", 0.0246, 0.8047, 0.1823], ["C", "2i", 0.1144, 0.9178, 0.7735], ["C", "2i", 0.2424, 0.1511, 0.4681], ["C", "2i", 0.3216, 0.8628, 0.3506], ["C", "2i", 0.3295, 0.4778, 0.1546], ["C", "2i", 0.3356, 0.8931, 0.0982], ["C", "2i", 0.3455, 0.3362, 0.0776], ["C", "2i", 0.4077, 0.4999, 0.7503], ["C", "2i", 0.4424, 0.5335, 0.2844], ["C", "2i", 0.4728, 0.6332, 0.881], ["C", "2i", 0.4934, 0.7883, 0.6521], ["P", "2i", 0.2411, 0.9373, 0.2396], ["O", "2i", 0.0135, 0.661, 0.4576], ["O", "2i", 0.1008, 0.5823, 0.8234], ["O", "2i", 0.2029, 0.1241, 0.5618], ["O", "2i", 0.2347, 0.0281, 0.8066], ["O", "2i", 0.244, 0.5355, 0.1186], ["O", "2i", 0.3568, 0.7743, 0.6324], ["S", "2i", 0.1972, 0.1756, 0.1273], ["S", "2i", 0.3237, 0.4238, 0.3877]], "relaxed_in": "r²SCAN+rVV10", "starting_structure": "a measured one from the Crystallography Open Database"}, "values": {"sites": {"Fe1": {"Vzz_1e21_V_per_m2": -4.6, "asymmetry": 0.17}, "Fe2": {"Vzz_1e21_V_per_m2": 4.03, "asymmetry": 0.49}, "H1": {"Vzz_1e21_V_per_m2": 2.79, "asymmetry": 0.01, "isotope": "2H", "quadrupole_coupling_size_MHz": 0.193, "highest_NQR_line_MHz": 0.145}, "H2": {"Vzz_1e21_V_per_m2": 2.74, "asymmetry": 0.01, "isotope": "2H", "quadrupole_coupling_size_MHz": 0.189, "highest_NQR_line_MHz": 0.142}, "H3": {"Vzz_1e21_V_per_m2": 2.8, "asymmetry": 0.02, "isotope": "2H", "quadrupole_coupling_size_MHz": 0.193, "highest_NQR_line_MHz": 0.146}, "H4": {"Vzz_1e21_V_per_m2": 2.85, "asymmetry": 0.01, "isotope": "2H", "quadrupole_coupling_size_MHz": 0.197, "highest_NQR_line_MHz": 0.148}, "H5": {"Vzz_1e21_V_per_m2": 2.74, "asymmetry": 0.02, "isotope": "2H", "quadrupole_coupling_size_MHz": 0.189, "highest_NQR_line_MHz": 0.143}, "H6": {"Vzz_1e21_V_per_m2": 2.83, "asymmetry": 0.01, "isotope": "2H", "quadrupole_coupling_size_MHz": 0.196, "highest_NQR_line_MHz": 0.147}, "H7": {"Vzz_1e21_V_per_m2": 2.76, "asymmetry": 0.01, "isotope": "2H", "quadrupole_coupling_size_MHz": 0.191, "highest_NQR_line_MHz": 0.144}, "H8": {"Vzz_1e21_V_per_m2": 2.77, "asymmetry": 0.03, "isotope": "2H", "quadrupole_coupling_size_MHz": 0.191, "highest_NQR_line_MHz": 0.145}, "H9": {"Vzz_1e21_V_per_m2": 2.76, "asymmetry": 0.02, "isotope": "2H", "quadrupole_coupling_size_MHz": 0.191, "highest_NQR_line_MHz": 0.144}, "H10": {"Vzz_1e21_V_per_m2": 2.78, "asymmetry": 0.01, "isotope": "2H", "quadrupole_coupling_size_MHz": 0.192, "highest_NQR_line_MHz": 0.145}, "H11": {"Vzz_1e21_V_per_m2": 2.73, "asymmetry": 0.01, "isotope": "2H", "quadrupole_coupling_size_MHz": 0.188, "highest_NQR_line_MHz": 0.142}, "H12": {"Vzz_1e21_V_per_m2": 2.81, "asymmetry": 0.01, "isotope": "2H", "quadrupole_coupling_size_MHz": 0.194, "highest_NQR_line_MHz": 0.146}, "H13": {"Vzz_1e21_V_per_m2": 2.82, "asymmetry": 0.01, "isotope": "2H", "quadrupole_coupling_size_MHz": 0.195, "highest_NQR_line_MHz": 0.147}, "H14": {"Vzz_1e21_V_per_m2": 2.8, "asymmetry": 0.02, "isotope": "2H", "quadrupole_coupling_size_MHz": 0.193, "highest_NQR_line_MHz": 0.146}, "H15": {"Vzz_1e21_V_per_m2": 2.78, "asymmetry": 0.02, "isotope": "2H", "quadrupole_coupling_size_MHz": 0.192, "highest_NQR_line_MHz": 0.145}, "C1": {"Vzz_1e21_V_per_m2": -6.64, "asymmetry": 0.12}, "C2": {"Vzz_1e21_V_per_m2": -6.69, "asymmetry": 0.01}, "C3": {"Vzz_1e21_V_per_m2": 0.76, "asymmetry": 0.43}, "C4": {"Vzz_1e21_V_per_m2": -6.62, "asymmetry": 0.09}, "C5": {"Vzz_1e21_V_per_m2": -6.33, "asymmetry": 0.06}, "C6": {"Vzz_1e21_V_per_m2": 0.74, "asymmetry": 0.61}, "C7": {"Vzz_1e21_V_per_m2": 4.85, "asymmetry": 0.02}, "C8": {"Vzz_1e21_V_per_m2": 0.72, "asymmetry": 0.46}, "C9": {"Vzz_1e21_V_per_m2": 2.49, "asymmetry": 0.21}, "C10": {"Vzz_1e21_V_per_m2": 1.17, "asymmetry": 0.94}, "C11": {"Vzz_1e21_V_per_m2": 2.46, "asymmetry": 0.23}, "C12": {"Vzz_1e21_V_per_m2": 1.21, "asymmetry": 0.87}, "C13": {"Vzz_1e21_V_per_m2": -6.25, "asymmetry": 0.05}, "P": {"Vzz_1e21_V_per_m2": -4.95, "asymmetry": 0.08}, "O1": {"Vzz_1e21_V_per_m2": 1.26, "asymmetry": 0.58, "Vzz_axis": "at 87° to its shortest bond (to C)", "isotope": "17O", "quadrupole_coupling_size_MHz": 0.781, "highest_NQR_line_MHz": 0.222}, "O2": {"Vzz_1e21_V_per_m2": -1.31, "asymmetry": 0.15, "Vzz_axis": "towards a neighbouring C", "isotope": "17O", "quadrupole_coupling_size_MHz": 0.813, "highest_NQR_line_MHz": 0.243}, "O3": {"Vzz_1e21_V_per_m2": 0.65, "asymmetry": 0.8, "Vzz_axis": "at 82° to its shortest bond (to C)", "isotope": "17O", "quadrupole_coupling_size_MHz": 0.403, "highest_NQR_line_MHz": 0.11}, "O4": {"Vzz_1e21_V_per_m2": 1.02, "asymmetry": 0.53, "Vzz_axis": "at 85° to its shortest bond (to C)", "isotope": "17O", "quadrupole_coupling_size_MHz": 0.63, "highest_NQR_line_MHz": 0.18}, "O5": {"Vzz_1e21_V_per_m2": -17.0, "asymmetry": 0.26, "Vzz_axis": "at 90° to its shortest bond (to C)", "isotope": "17O", "quadrupole_coupling_size_MHz": 10.5, "highest_NQR_line_MHz": 3.11}, "O6": {"Vzz_1e21_V_per_m2": 0.4, "asymmetry": 0.69, "Vzz_axis": "at 59° to its shortest bond (to C)", "isotope": "17O", "quadrupole_coupling_size_MHz": 0.248, "highest_NQR_line_MHz": 0.069}, "S1": {"Vzz_1e21_V_per_m2": 17.4, "asymmetry": 0.57, "isotope": "33S", "quadrupole_coupling_size_MHz": 29.1, "highest_NQR_line_MHz": 15.3}, "S2": {"Vzz_1e21_V_per_m2": 16.9, "asymmetry": 0.56, "isotope": "33S", "quadrupole_coupling_size_MHz": 28.3, "highest_NQR_line_MHz": 14.9}}}, "ground_state": {"method": "r²SCAN+rVV10", "program": "dft", "energy_above_hull_meV_per_atom": 259, "magnetic_order": "none"}, "notes_on_the_results": {"notes": ["By Löwdin's projections, O1's p orbital along the axis of Vzz holds 1.48 electrons, and the two across it 1.54 each on average; O2's p orbital along the axis of Vzz holds 1.57 electrons, and the two across it 1.49 each on average; O5's p orbital along the axis of Vzz holds 1.83 electrons, and the two across it 1.44 each on average. These counts move charge from anions to cations, so they compare only between sites with like neighbours, and to about 0.03 electron. In our tests such counts followed large changes of a gradient, but not always those of about 10%.", "Where the asymmetry is near 1, Vzz's sign and axis say little.", "The remaining notes are on the crystal's structure and ground state.", "Its volume ends 6% smaller than in the measured structure from which it began. The calculation leaves out thermal and zero-point expansion."]}, "run_times": {"this_property": ["r²SCAN+rVV10 single point with electric field gradients (78 atoms, 60 k-points): 33 s on 16 vCPUs (AMD EPYC).", "r²SCAN+rVV10 single point (78 atoms, 60 k-points): 49 s on 16 vCPUs (AMD EPYC).", "Together these used 22 vCPU-minutes."]}}